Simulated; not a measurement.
{"formula": "MgGaVO4", "space_group": "P4_122", "property": "piezoelectric response", "method": {"name": "r²SCAN+U (U = 1 eV on V), from the Berry phases and stresses of strained cells, the Born charges and the vibrations at Γ, at 0 K, with those charges from Berry phases, and with the electronic permittivity in HSE06, in its magnetic order", "program": "dft", "known_error": "In our tests of r²SCAN on three crystals like wurtzite, d₃₃ was 2 to 20% from the measured one, and a soft crystal's coefficients, or those whose electrons' and atoms' parts largely cancel, can be much further off; none of those tests was on a magnet."}, "notes": ["Perturbation theory here doesn't take r²SCAN with spin, so the electronic permittivity, on which k² and g rest in part, is HSE06's. In our tests HSE06's electronic permittivity was 5% below the measured one in MnO, and 7 to 25% below PBEsol+U's in four oxides.", "The coefficients are the independent ones of one domain, in Voigt's notation, with x along a and y in the plane of a and b. e is for a held strain, and d for a free crystal. Both change sign in the inverted crystal.", "The remaining notes are on the crystal's structure and ground state.", "In our tests on oxides, the gap in r²SCAN with a U missed measured ones by 0.5 eV on average, and was about as often too wide as too narrow.", "r²SCAN+U can choose the wrong magnetic order, or give one to a crystal that really has none."], "caution": "Some of these results are doubtful; see the notes after them.", "values": {"largest_longitudinal_e_C_per_m2": 0.0, "largest_longitudinal_d_pC_per_N": 0.0, "largest_shear_d_pC_per_N": 0.1, "size_of_hydrostatic_d_pC_per_N": 0.0, "largest_longitudinal_g_mV_m_per_N": 0.0, "largest_thickness_coupling_k2_percent": 0.0, "largest_shear_thickness_coupling_k2_percent": 0.0, "largest_clamped_film_e31f_C_per_m2": 0.01, "largest_harvesting_figure_GPa": 0.0, "e_C_per_m2": {"e14": 0.01}, "d_pC_per_N": {"d14": 0.1}, "elastic_constants_GPa": {"C11": 348, "C12": 99.0, "C13": 140, "C33": 287, "C44": 103, "C66": 74.5}}, "structure": {"cell": {"a": 5.863, "c": 8.391}, "sites": [["Mg", "4a", 0, 0.2485, 0], ["Ga", "4c", 0.2486, 0.2486, 0.375], ["V", "4b", 0.5, 0.2501, 0], ["O", "8d", 0.0127, 0.2567, 0.7522], ["O", "8d", 0.2555, 0.4904, 0.9956]], "relaxed_in": "r²SCAN+U (U = 1 eV on V)", "starting_structure": "a calculated one from the Open Quantum Materials Database"}, "ground_state": {"method": "r²SCAN+U", "program": "dft", "energy_above_hull_meV_per_atom": 0, "magnetic_order": "antiferromagnetic"}, "notes_on_the_results": {"notes": ["Its symmetry allows a shear response alone, and no longitudinal one. Of e₁₄, 0.00 comes from the electrons with the atoms held, and +0.01 from the atoms' shifts.", "A plate's most nearly longitudinal thickness vibration has a coupling k² of under 0.1%, however the plate is cut. A shear thickness vibration's k² is under 0.1% in any cut.", "In a film that its substrate holds in the plane, the transverse coefficient e₃₁,f, which is the charge on its faces for a stretch in the plane, is up to 0.01 C/m² in size, with the film's normal along (x, y, z) = (0.37, 0.92, 0.10). The harvesting figure e₃₁,f²/ε is under 0.1 GPa.", "The largest shear coefficient of any cut is 0.1 pC/N in size, with the field along any direction normal to c, and the shear in the plane normal to the field. The crystal isn't polar, so an equal pressure on all sides gives no polarisation.", "No total e here reaches 0.1 C/m², and two programs' values can differ by 0.02 C/m², so e and the figures that follow from it are rough.", "A comparison in PBEsol, with a U of 2.4 eV on V, on the crystal relaxed again, gave no result. One of its runs stopped before its end. That relaxation, and any run in PBEsol with phonons or Berry phases, count in this record's times, but not in its values."]}, "run_times": {"this_property": ["r²SCAN+U finite-difference Γ-point phonons with their ground state (28 atoms, 64 k-points, spin-polarised): 41 min on 16 vCPUs (Intel Xeon).", "r²SCAN+U single point with Berry-phase polarisation, 27 runs (28 atoms, spin-polarised): from 28 s to 2.2 min (both of those: 100 k-points) on 16 vCPUs (Intel Xeon), summing to 41 min.", "HSE06 single point (28 atoms, 3×3×3 k-mesh, spin-polarised): 5.2 min on 16 vCPUs (Intel Xeon).", "HSE06 DFPT permittivity and Born charges with their ground state (28 atoms, 3×3×3 k-mesh, further k-points of its own for the field's response, spin-polarised): 10 min on 32 vCPUs (Intel Xeon).", "PBEsol+U single point, 3 runs (28 atoms, spin-polarised): from 22 s (36 k-points) to 93 s (150 k-points) on 4 vCPUs (Intel Xeon 6975P-C), summing to 2.4 min.", "PBEsol+U search for the lowest filling of the orbitals (28 atoms, 8 k-points, spin-polarised, light settings): 96 s on 4 vCPUs (Intel Xeon 6975P-C).", "PBEsol+U relaxation (28 atoms, 36 k-points, spin-polarised, 5 steps): 98 s on 4 vCPUs (Intel Xeon Platinum 8259CL).", "PBEsol+U single point with band energies (28 atoms, 150 k-points, bands at 106 k-points, spin-polarised): 5 s on one H100 GPU.", "PBEsol+U single point with band energies (28 atoms, 150 k-points, bands at 45 k-points, spin-polarised): 3.8 min on 4 vCPUs (Intel Xeon Platinum 8259CL).", "PBEsol+U DFPT Γ-point phonons, permittivity and Born charges with their ground state, unfinished (28 atoms, 64 k-points, spin-polarised): 75 min on 16 vCPUs (Intel Xeon).", "Together these used 50 vCPU-hours and 5 s of an H100."]}}